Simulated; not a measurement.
{"formula": "Pa2TeO8", "space_group": "C2/m", "property": "relaxed structure and formation energy", "method": {"name": "r²SCAN", "program": "dft", "known_error": "On compounds of Pa to Cm in our tests, with or without rVV10, it missed over 50 measured formation enthalpies by 0.07 to 0.08 eV per atom and 147 volumes by 2.2% on average. Its competing phases and elements may have used any of our builds. Put on one zero, their energies agreed within 0.13 meV per atom in nine of ten, but about one magnetic run in fifty ended in another state."}, "notes": ["A learned potential took the relaxation's first steps, and DFT finished it. No distortion of lower symmetry was looked for, except any that an order of spins or orbitals brings, so the crystal may be unstable against one.", "The values with spin–orbit coupling rest on a further run, with no atom moved. All the others leave it out. With Pa to Cm we haven't tested the coupling's effect on the formation energy against measurement, and it can differ much between functionals and between programs.", "The hull is built from a list of measured and predicted phases of these elements, in the same method. Most of those were relaxed by a learned potential and then loosely by DFT, which in a few left the potential's cell as it was.", "In our tests the cohesive energies of Th to Cm missed by up to 1 eV per atom.", "A label such as O1 counts that element's sites, in the structure's order.", "Our list of phases has no other structure of this formula, so none was compared.", "Few compounds of Pa have been made, so a missing competing phase is likelier than usual.", "Protactinium has no stable isotope, so this crystal is radioactive.", "Where empty 5f levels set the gap, that in r²SCAN can be far narrower than a hybrid functional's, and we haven't tested it against measurement."], "structure": {"cell": {"a": 9.177, "b": 7.05, "c": 4.637, "beta": 108.8}, "sites": [["Pa", "4i", 0.3361, 0, 0.6558], ["Te", "2a", 0, 0, 0], ["O", "4i", 0.1319, 0, 0.7634], ["O", "4i", 0.4229, 0, 0.2038], ["O", "8j", 0.1358, 0.1868, 0.2571]], "relaxed_in": "r²SCAN", "before_relaxation": {"source": "a calculated one from the Alexandria database", "space_group": "C2/m", "cell": {"a": 9.267, "b": 7.105, "c": 4.686, "beta": 109.01}, "sites": [["Pa", "4i", 0.3366, 0, 0.6597], ["Te", "2a", 0, 0, 0], ["O", "4i", 0.1337, 0, 0.7655], ["O", "4i", 0.4243, 0, 0.2022], ["O", "8j", 0.1366, 0.1875, 0.2592]]}}, "values": {"formation_energy_eV_per_atom": -2.825, "energy_above_hull_meV_per_atom": 0, "cohesive_energy_eV_per_atom": 6.26, "band_gap_eV": 2.55, "gap_is_direct": false, "least_direct_gap_eV": 2.86, "density_g_per_cm3": 8.39, "volume_Å3_per_atom": 12.91, "magnetic_order": "none", "formation_energy_with_spin_orbit_eV_per_atom": -2.835, "band_gap_with_spin_orbit_eV": 2.56, "least_direct_gap_with_spin_orbit_eV": 2.8, "dimensions_of_bonding": 3, "is_polar": false, "nearest_neighbours_Å": {"Te–O": 1.88, "Pa–O": 2.09}, "neighbours": {"Pa": "8 O at 2.09 to 2.52 Å [distorted PaO₈ triangular dodecahedron]", "Te": "6 O (2 at 1.88 and 4 at 1.94 Å) [TeO₆ octahedron, angles 86 to 94°]", "O1": "1 Te at 1.88 Å and 1 Pa at 2.09 Å", "O2": "3 Pa (1 at 2.09, 1 at 2.41 and 1 at 2.47 Å)", "O3": "1 Te at 1.94 Å and 2 Pa at 2.24 and 2.52 Å"}, "shortest_distances_of_other_pairs_Å": {"Pa–Pa": 3.61}, "lowest_mixture_of_other_formulas": [{"formula": "Pa2O5", "space_group": "R-3m", "share_of_atoms": 0.636, "formation_energy_eV_per_atom": -3.848, "structure_is_from": "our own calculations"}, {"formula": "TeO3", "space_group": "R-3c", "share_of_atoms": 0.364, "formation_energy_eV_per_atom": -0.932, "structure_is_from": "the Materials Project"}], "energy_above_that_mixture_meV_per_atom": -37}, "notes_on_the_results": {"notes": ["Through its 8 O, Pa shares edges with 4 Pa and 1 Te, and corners with 2 Pa and 3 Te. Through its 6 O, Te shares edges with 2 Pa, and corners with 6 Pa.", "The formation energy is relative to tetragonal Pa, trigonal Te and O₂ molecules.", "The relaxed crystal is itself among the listed phases, one from Alexandria.", "No moments survive from a start with parallel spins.", "The band gap is indirect, from the zone-boundary point k = (0, 0, 0.5) to the zone-boundary point k = (1, 0, −0.5). The least direct gap lies at Γ. Here k is in the reciprocal axes of the conventional cell."]}, "run_times": {"relaxation_and_ground_state": ["The learned potential PET-MAD, first guess at the structure, which DFT may not use (11 atoms): 14 s on 4 vCPUs (AMD EPYC).", "r²SCAN single point, 3 runs (11 atoms): from 7 s (45 k-points) to 27 s (288 k-points) on 4 vCPUs (Intel Xeon), summing to 50 s.", "r²SCAN relaxation (11 atoms, 75 k-points, 8 steps): 17 s on 4 vCPUs (Intel Xeon).", "r²SCAN single point with band energies (11 atoms, 75 k-points, bands at 132 k-points): 6 s on 16 vCPUs (AMD EPYC).", "r²SCAN single point with band energies (11 atoms, 75 k-points, bands at 15 k-points): 15 s on 4 vCPUs (Intel Xeon).", "r²SCAN+SOC single point with band energies (11 atoms, 45 k-points, bands at 11 k-points): 6 s on 16 vCPUs (AMD EPYC).", "Together these used 9.6 vCPU-minutes."]}}